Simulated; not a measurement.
{"material": "amorphous SiO₂/largely crystalline HfO₂ with an oxide layer of 75% Ti and 25% Ga", "family": "dipole layers between amorphous silica and largely crystalline hafnia", "design": {"dopant": "Ga", "codopant": "Ti", "share": 75}, "added_cations_1e14_per_cm2": {"Ga": 1.81, "Ti": 5.44}, "method": "Learned potentials made this structure. NEP89 quenched the two films, and PET-MAD relaxed them, and then, with every mass set to 25 u, melted the middle of the stack at 5000 K, held it at 3200 K for 4.5 ps, cooled it to 1400 K in 9 ps and then to 100 K, and relaxed it. r²SCAN at 500 eV (PAW, Γ point, dipole correction) then relaxed it for up to 12 steps, towards 0.12 eV/Å. Atoms tagged 0 stayed where the potentials put them, and those tagged 2 moved as one body. The undoped stacks' and crystalline oxides' values were calculated beforehand in the DFT code, with the same PAW files. A threshold shift is the vacuum step of a blank, which is the same stack with a layer of HfO₂, less this stack's.", "check_against_measurements": "This method missed its check: for six elements, differences between mean shifts were 0.32 V off, where 0.25 was allowed and predicting no change gives 0.44. That supports a large change's direction, and not its size. The other quantities are unchecked. No measured shift was compared for Ga. Measured with Ti alone, in other stacks: about +0.25 V for 1 nm of its oxide (Maeng et al., Applied Physics Letters 96, 082905, 2010).", "limits": "There is no silicon channel, gate metal or fixed charge, and the layer was put at the interface by hand. The potentials have no explicit long-range electrostatics. PET-MAD's energies favour large dipoles more than r²SCAN's do, so it probably exaggerates differences between layers. The slab's free faces can set its gap. The melt's height is fixed by an assumed volume for each oxide, which the added thickness mostly repeats.", "note": "This is one small glass. Its step scatters from glass to glass by 0.6 to 1.2 V, depending on the layer, so only the mean of many is a prediction. A state's shares are as the DFT code divides it among the atoms, and another division would give other shares.", "zero_of_the_shifts": "The blank only adds HfO₂ to HfO₂, which should shift nothing, yet its vacuum step lies 0.26 ± 0.05 V from that of the stack with no layer, for an unknown cause. So the zero of these shifts is unsure by about that much, and those from the blank were mostly more negative than the measured ones.", "threshold_shift_of_all_cells_V": {"mean": 0.003, "standard_error": 0.065, "cells": 126, "mean_from_the_stack_with_no_layer": 0.259}, "r2SCAN": {"vacuum_step_hafnia_less_silica_eV": -1.957, "slab_gap_eV": 2.944, "highest_filled_state_shares": {"Si": 0.0, "O": 0.93, "Hf": 0.07, "Ti": 0.0, "Ga": 0.0}, "lowest_empty_state_shares": {"Si": 0.0, "O": 0.22, "Hf": 0.02, "Ti": 0.75, "Ga": 0.0}, "threshold_shift_V": 0.561, "largest_force_left_eV_per_angstrom": 0.116, "dopants": {"Ga": {"effective_coordination_number": 3.82, "oxygen_bond_angstrom": 1.834, "share_of_its_oxygens_on_Si": 0.29, "share_of_its_oxygens_on_Hf": 0.57}, "Ti": {"effective_coordination_number": 4.54, "oxygen_bond_angstrom": 1.883, "share_of_its_oxygens_on_Si": 0.36, "share_of_its_oxygens_on_Hf": 0.5}}, "Si_O_Si_bridges": 42, "oxygens_on_one_Si": 12, "O_O_bonds": 0}, "structure_from_the_learned_potentials": {"cell_angstrom": [10.5, 10.5, 29.0], "elements": "Si O O Si O O O O O O O O O O Si O O O O Si O Si O Si O O O Si O O Si O Si Si O O O O O Si O O Si Si Si Si Si O O O O O O Si Si O O O Si Si Si Si O O O O O O Si Si O O O O Hf O O Hf Hf O O Hf O O O O O Hf Hf O O Hf Hf O O Hf O O O O O Hf O O O Hf Hf Hf O O Hf O O O Hf O O O O O O O O Hf O Hf Hf Hf Hf O O O O O O O O Hf Hf Hf Hf O O O Ti Ti O Ti O O O O Ti O Ti O O O O Ti Ga Ga O O O O O", "tags": "10011111001101001000000010101101100110010001010000011001001111001111100122122122222111111222112121112121222112121222112211221121211122121222111111111111111111111111111", "positions_angstrom": [[5.943, 5.706, 9.953], [6.033, 1.217, 6.448], [3.886, 8.082, 8.764], [4.392, 6.477, 12.447], [1.868, 4.075, 11.526], [7.844, 9.497, 10.231], [9.996, 0.372, 10.179], [6.927, 4.552, 10.511], [4.447, 2.524, 8.175], [1.002, 2.716, 5.411], [5.281, 7.841, 12.545], [7.344, 2.127, 11.415], [8.086, 0.843, 8.134], [1.449, 7.722, 9.877], [3.244, 1.565, 8.704], [6.092, 9.52, 7.98], [4.738, 5.428, 13.668], [9.304, 9.105, 8.183], [6.905, 5.936, 6.176], [1.547, 9.244, 6.015], [5.449, 5.414, 8.427], [9.769, 4.477, 8.644], [0.288, 3.91, 7.544], [2.596, 6.413, 6.138], [6.573, 10.249, 12.495], [10.462, 9.365, 5.736], [9.046, 0.69, 12.697], [6.982, 0.121, 7.15], [8.046, 7.702, 12.239], [4.704, 5.8, 10.992], [2.14, 1.703, 6.026], [9.138, 3.969, 11.995], [8.583, 7.411, 13.739], [4.805, 9.402, 8.951], [7.857, 9.764, 6.082], [8.958, 3.341, 9.476], [9.341, 7.405, 10.058], [8.753, 5.523, 7.954], [1.642, 5.239, 5.54], [2.251, 2.5, 11.583], [5.622, 3.816, 6.275], [9.032, 7.354, 6.119], [8.516, 5.862, 6.39], [7.48, 1.062, 12.668], [4.952, 2.414, 6.624], [10.381, 0.522, 11.788], [9.152, 8.893, 6.547], [4.192, 6.049, 6.118], [2.104, 0.169, 5.474], [2.278, 7.878, 5.433], [9.487, 4.816, 5.528], [2.801, 1.93, 10.185], [0.7, 9.865, 12.531], [5.515, 5.344, 6.791], [2.284, 7.912, 8.515], [5.079, 9.54, 10.529], [2.138, 6.531, 7.693], [2.01, 1.713, 7.662], [8.836, 10.283, 9.202], [0.252, 6.753, 10.332], [7.954, 7.932, 10.661], [8.076, 3.479, 10.864], [3.814, 0.082, 8.542], [1.738, 9.137, 7.618], [0.225, 5.282, 9.676], [0.75, 1.905, 11.895], [6.737, 7.128, 9.966], [6.717, 4.038, 15.529], [5.227, 9.417, 12.139], [0.465, 4.179, 5.953], [3.65, 2.209, 5.676], [4.048, 10.09, 12.98], [7.226, 10.204, 23.522], [1.978, 3.193, 23.54], [7.448, 8.399, 19.453], [1.979, 10.197, 23.528], [4.422, 6.69, 23.589], [2.398, 8.536, 19.333], [5.851, 3.193, 22.048], [9.666, 3.197, 23.586], [7.226, 3.2, 23.516], [0.606, 10.198, 22.056], [9.668, 6.7, 23.58], [3.279, 6.487, 19.324], [6.45, 8.17, 17.731], [3.661, 10.184, 19.758], [3.44, 3.584, 19.558], [7.406, 1.583, 19.305], [7.424, 4.97, 19.574], [1.978, 6.7, 23.538], [4.422, 3.188, 23.584], [0.608, 3.199, 22.065], [1.932, 4.979, 19.51], [4.592, 2.832, 15.168], [9.991, 4.948, 21.77], [3.668, 1.025, 14.239], [2.014, 8.445, 21.576], [0.962, 10.208, 19.862], [6.559, 10.25, 19.683], [3.941, 1.73, 18.105], [7.263, 8.447, 21.571], [10.074, 6.879, 18.243], [9.989, 8.449, 21.764], [0.807, 6.725, 19.972], [2.018, 4.95, 21.583], [8.521, 8.448, 23.153], [3.27, 1.44, 23.161], [4.325, 10.259, 17.663], [5.576, 6.483, 16.031], [7.264, 4.955, 21.567], [2.317, 1.356, 19.4], [4.421, 10.19, 23.586], [6.422, 2.038, 17.57], [9.667, 10.198, 23.579], [8.517, 1.448, 23.15], [7.261, 1.448, 21.564], [1.019, 1.675, 17.817], [6.038, 6.766, 19.894], [9.99, 1.451, 21.766], [4.735, 1.441, 21.765], [3.906, 8.311, 17.84], [7.694, 8.306, 14.758], [4.74, 4.944, 21.773], [3.27, 8.44, 23.162], [6.057, 3.148, 19.933], [4.898, 6.563, 18.058], [8.518, 4.948, 23.153], [0.132, 10.201, 17.757], [5.852, 10.194, 22.054], [0.897, 3.146, 19.927], [1.932, 0.51, 14.798], [8.578, 6.291, 16.83], [2.014, 1.453, 21.576], [4.738, 8.442, 21.771], [8.607, 6.583, 19.616], [7.228, 6.699, 23.532], [10.223, 9.952, 15.868], [0.609, 6.698, 22.061], [5.857, 6.694, 22.059], [3.273, 4.941, 23.166], [10.118, 3.034, 18.038], [7.045, 1.661, 14.123], [4.011, 4.722, 17.104], [1.918, 8.179, 14.76], [4.774, 3.386, 18.357], [5.048, 4.818, 15.345], [0.897, 5.118, 13.999], [0.342, 4.544, 12.362], [5.032, 0.415, 15.824], [2.352, 10.236, 17.714], [2.832, 6.833, 12.581], [0.993, 8.204, 17.866], [6.18, 2.08, 15.664], [9.094, 1.086, 18.367], [1.327, 6.892, 13.619], [10.145, 7.866, 13.901], [0.491, 4.998, 18.04], [0.353, 6.383, 11.911], [9.357, 3.462, 16.301], [0.794, 9.594, 14.446], [8.471, 4.825, 15.577], [7.189, 7.448, 16.211], [9.117, 8.814, 18.458], [8.455, 5.825, 14.071], [3.288, 2.269, 12.758], [6.157, 4.863, 18.126], [8.603, 3.398, 19.362]]}, "structure_after_r2SCAN": {"cell_angstrom": [10.5, 10.5, 29.0], "elements": "Si O O Si O O O O O O O O O O Si O O O O Si O Si O Si O O O Si O O Si O Si Si O O O O O Si O O Si Si Si Si Si O O O O O O Si Si O O O Si Si Si Si O O O O O O Si Si O O O O Hf O O Hf Hf O O Hf O O O O O Hf Hf O O Hf Hf O O Hf O O O O O Hf O O O Hf Hf Hf O O Hf O O O Hf O O O O O O O O Hf O Hf Hf Hf Hf O O O O O O O O Hf Hf Hf Hf O O O Ti Ti O Ti O O O O Ti O Ti O O O O Ti Ga Ga O O O O O", "tags": "10011111001101001000000010101101100110010001010000011001001111001111100122122122222111111222112121112121222112121222112211221121211122121222111111111111111111111111111", "positions_angstrom": [[5.928, 5.791, 9.928], [6.033, 1.217, 6.448], [3.886, 8.082, 8.764], [4.316, 6.619, 12.361], [1.908, 4.186, 11.524], [7.862, 9.568, 10.197], [10.027, 0.44, 10.134], [6.936, 4.687, 10.543], [4.447, 2.524, 8.175], [1.002, 2.716, 5.411], [5.262, 7.929, 12.551], [7.3, 2.228, 11.375], [8.086, 0.843, 8.134], [1.42, 7.736, 9.861], [3.244, 1.565, 8.704], [6.092, 9.52, 7.98], [4.585, 5.53, 13.559], [9.304, 9.105, 8.183], [6.905, 5.936, 6.176], [1.547, 9.244, 6.015], [5.449, 5.414, 8.427], [9.769, 4.477, 8.644], [0.288, 3.91, 7.544], [2.596, 6.413, 6.138], [6.577, 10.346, 12.458], [10.462, 9.365, 5.736], [9.039, 0.807, 12.629], [6.982, 0.121, 7.15], [8.001, 7.843, 12.152], [4.665, 5.924, 10.932], [2.14, 1.703, 6.026], [9.12, 4.049, 12.006], [8.551, 7.616, 13.641], [4.805, 9.402, 8.951], [7.857, 9.764, 6.082], [8.933, 3.374, 9.489], [9.304, 7.391, 10.006], [8.753, 5.523, 7.954], [1.642, 5.239, 5.54], [2.256, 2.6, 11.552], [5.622, 3.816, 6.275], [9.032, 7.354, 6.119], [8.516, 5.862, 6.39], [7.468, 1.166, 12.615], [4.952, 2.414, 6.624], [10.383, 0.651, 11.735], [9.152, 8.893, 6.547], [4.192, 6.049, 6.118], [2.104, 0.169, 5.474], [2.278, 7.878, 5.433], [9.487, 4.816, 5.528], [2.788, 1.966, 10.176], [0.733, 10.017, 12.481], [5.515, 5.344, 6.791], [2.284, 7.912, 8.515], [5.071, 9.583, 10.528], [2.138, 6.531, 7.693], [2.01, 1.713, 7.662], [8.868, 10.32, 9.175], [0.221, 6.764, 10.303], [7.936, 7.997, 10.575], [8.057, 3.578, 10.868], [3.814, 0.082, 8.542], [1.738, 9.137, 7.618], [0.226, 5.282, 9.676], [0.724, 2.058, 11.848], [6.698, 7.223, 9.887], [6.61, 4.279, 15.394], [5.23, 9.506, 12.136], [0.465, 4.179, 5.953], [3.65, 2.209, 5.676], [4.07, 10.19, 13.0], [7.056, 10.583, 23.31], [1.809, 3.572, 23.328], [7.323, 8.744, 19.227], [1.809, 10.576, 23.316], [4.252, 7.068, 23.377], [2.285, 8.935, 19.152], [5.681, 3.572, 21.836], [9.496, 3.575, 23.374], [7.056, 3.579, 23.304], [0.436, 10.577, 21.844], [9.498, 7.079, 23.368], [3.122, 6.823, 19.085], [6.332, 8.501, 17.513], [3.57, 10.554, 19.725], [3.264, 3.889, 19.367], [7.335, 1.978, 19.139], [7.279, 5.355, 19.355], [1.808, 7.079, 23.326], [4.252, 3.566, 23.372], [0.438, 3.578, 21.853], [1.784, 5.334, 19.3], [4.526, 3.023, 15.111], [9.821, 5.326, 21.558], [3.677, 1.138, 14.235], [1.845, 8.824, 21.364], [0.806, 10.572, 19.696], [6.314, 10.62, 19.313], [3.897, 2.028, 17.96], [7.093, 8.826, 21.359], [9.95, 7.239, 18.061], [9.819, 8.828, 21.552], [0.642, 7.063, 19.769], [1.848, 5.329, 21.371], [8.351, 8.827, 22.941], [3.1, 1.819, 22.949], [4.514, 10.579, 17.768], [5.424, 6.755, 15.837], [7.094, 5.334, 21.355], [2.231, 1.686, 19.208], [4.252, 10.569, 23.374], [6.372, 2.386, 17.443], [9.498, 10.577, 23.367], [8.348, 1.827, 22.938], [7.092, 1.827, 21.352], [0.938, 2.018, 17.615], [5.888, 7.132, 19.672], [9.82, 1.83, 21.554], [4.565, 1.82, 21.553], [3.841, 8.714, 17.734], [7.686, 8.56, 14.635], [4.57, 5.323, 21.561], [3.1, 8.818, 22.95], [5.918, 3.524, 19.742], [4.734, 6.908, 17.843], [8.348, 5.326, 22.941], [0.062, 10.553, 17.584], [5.682, 10.572, 21.842], [0.724, 3.531, 19.729], [1.946, 0.625, 14.78], [8.396, 6.528, 16.736], [1.844, 1.831, 21.364], [4.568, 8.82, 21.559], [8.465, 6.969, 19.439], [7.058, 7.078, 23.32], [10.148, 10.215, 15.706], [0.439, 7.077, 21.849], [5.687, 7.073, 21.847], [3.104, 5.32, 22.954], [10.03, 3.367, 17.873], [7.02, 1.82, 14.045], [3.831, 5.018, 16.93], [1.862, 8.274, 14.746], [4.625, 3.714, 18.191], [4.913, 5.013, 15.238], [0.888, 5.251, 13.977], [0.349, 4.589, 12.358], [5.053, 0.647, 15.835], [2.318, 10.583, 17.717], [2.766, 7.031, 12.473], [0.88, 8.563, 17.687], [6.153, 2.323, 15.559], [9.016, 1.439, 18.244], [1.29, 7.02, 13.559], [10.119, 8.03, 13.807], [0.365, 5.359, 17.821], [0.302, 6.424, 11.888], [9.256, 3.705, 16.131], [0.794, 9.742, 14.382], [8.341, 5.065, 15.468], [7.039, 7.687, 16.014], [8.993, 9.176, 18.269], [8.369, 6.044, 13.975], [3.274, 2.345, 12.738], [5.983, 5.206, 17.936], [8.464, 3.788, 19.145]]}, "run_times": ["melt and quench of 2 cells with the learned potential PET-MAD, 64 runs (167 atoms): 2,525 to 5,817 s each on 4 vCPUs (AMD EPYC, Intel Xeon).", "r²SCAN relaxation, 128 runs (167 atoms): 104 to 1,191 s each on 16 vCPUs (AMD EPYC, Intel Xeon).", "HSE06 single point, 4 runs (167 atoms): 773 to 1,158 s each on 16 vCPUs (Intel Xeon)."]}